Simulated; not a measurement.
{"formula": "Hf3Ru3Ge2Si", "space_group": "P-62m", "property": "electric field gradients and quadrupole couplings", "method": {"name": "r²SCAN", "program": "dft", "known_error": "In our tests on 74 crystals, 83 quadrupole couplings of various elements lay typically 10% from the measured ones, and within 25% four times in five, though small ones can be far off."}, "notes": ["The gradients are for atoms at rest. Vzz is the tensor's principal value of largest size. A coupling is the size of eQVzz/h, for the isotope's tabulated quadrupole moment Q (Stone, IAEA, INDC(NDS)-0833, 2021).", "Spin–orbit coupling is left out, which can move the gradients at and beside Hf. In our tests it moved some heavy elements' by next to nothing, and Bi's in Bi₂Se₃ by over half."], "caution": "Some of these results are doubtful; see the notes after them.", "values": {"sites": {"Hf": {"Vzz_1e21_V_per_m2": -7.53, "asymmetry": 0.29, "isotope": "177Hf", "quadrupole_coupling_size_MHz": 614, "highest_NQR_line_MHz": 130}, "Ru": {"Vzz_1e21_V_per_m2": 1.68, "asymmetry": 0.51, "isotope": "101Ru", "quadrupole_coupling_size_MHz": 18.7, "highest_NQR_line_MHz": 5.36}, "Ge": {"Vzz_1e21_V_per_m2": -2.33, "asymmetry": 0.0, "Vzz_axis": "along c", "isotope": "73Ge", "quadrupole_coupling_size_MHz": 11.1, "highest_NQR_line_MHz": 1.84}, "Si": {"Vzz_1e21_V_per_m2": -1.88, "asymmetry": 0.0}}}, "structure": {"cell": {"a": 6.718, "c": 3.661}, "sites": [["Hf", "3f", 0.4093, 0, 0], ["Ru", "3g", 0.7586, 0, 0.5], ["Ge", "2d", "1/3", "2/3", 0.5], ["Si", "1a", 0, 0, 0]], "relaxed_in": "r²SCAN", "starting_structure": "a calculated one from the Open Quantum Materials Database"}, "ground_state": {"method": "r²SCAN", "program": "dft", "energy_above_hull_meV_per_atom": 0, "magnetic_order": "none"}, "notes_on_the_results": {"notes": ["By Löwdin's projections, Ge's p orbital along the axis of Vzz holds 1.08 electrons, and the two across it 1.07 each on average. These counts move charge from anions to cations, so they compare only between sites with like neighbours, and to about 0.03 electron. In our tests an imbalance of under 0.2 electron followed the gradient poorly.", "At Hf, Ru and Si, a coarser mesh of k-points may change the gradient by up to a quarter, or by 0.04 × 10²¹ V/m² where it is small."]}, "run_times": {"this_property": ["r²SCAN single point with electric field gradients (9 atoms, 3,168 k-points): 25 s on 16 vCPUs (AMD EPYC).", "r²SCAN single point with electric field gradients (9 atoms, 1,700 k-points): 55 s on 4 vCPUs (AMD EPYC).", "r²SCAN single point (9 atoms, 896 k-points): 45 s on 4 vCPUs (AMD EPYC).", "Together these used 13 vCPU-minutes."]}}